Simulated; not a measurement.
{"formula": "LaCu4Zn8", "space_group": "I4/mmm", "property": "relaxed structure and formation energy", "method": {"name": "r²SCAN", "program": "dft", "known_error": "On alloys and other crystals with few anions or none in our tests, it missed measured formation enthalpies by 0.05 eV per atom and volumes by 1.5% on average. Its competing phases and elements may have used any of our builds. Put on one zero, their energies agreed within 0.13 meV per atom in nine of ten, but about one magnetic run in fifty ended in another state."}, "notes": ["A learned potential took the relaxation's first steps, and DFT finished it. No distortion of lower symmetry was looked for, except any that an order of spins or orbitals brings, so the crystal may be unstable against one.", "The hull is built from a list of measured and predicted phases of these elements, in the same method. Most of those were relaxed by a learned potential and then loosely by DFT, which in a few left the potential's cell as it was.", "In our tests the cohesive energies of 22 transition metals missed by 0.4 eV per atom on average, and a compound carries its elements' errors in proportion.", "The states at the Fermi level are averaged over about 0.1 eV.", "A label such as Zn1 counts that element's sites, in the structure's order.", "The formation energy is relative to double hcp La, fcc Cu and hcp Zn.", "Our list of phases has no other structure of this formula, so none was compared."], "values": {"formation_energy_eV_per_atom": -0.204, "energy_above_hull_meV_per_atom": 47, "cohesive_energy_eV_per_atom": 2.61, "band_gap_eV": 0.0, "states_at_fermi_level_per_eV_per_atom": 0.43, "unenhanced_sommerfeld_coefficient_mJ_per_K2_per_mol_of_atoms": 1.02, "density_g_per_cm3": 7.9, "volume_Å3_per_atom": 14.8, "magnetic_order": "none", "dimensions_of_bonding": 3, "is_polar": false, "nearest_neighbours_Å": {"Cu–Cu": 2.43, "Cu–Zn": 2.54, "Zn–Zn": 2.62, "La–Zn": 3.14}, "neighbours": {"La": "12 Zn (4 at 3.14 and 8 at 3.17 Å) and 8 Cu at 3.37 Å", "Cu": "2 Cu at 2.43 Å, 8 Zn (4 at 2.54 and 4 at 2.70 Å) and 2 La at 3.37 Å [icosahedron]", "Zn1": "9 Zn at 2.62 to 3.05 Å, 4 Cu at 2.70 Å and 1 La at 3.14 Å", "Zn2": "4 Cu at 2.54 Å, 6 Zn (2 at 2.67, 2 at 2.74 and 2 at 2.88 Å) and 2 La at 3.17 Å [distorted icosahedron]"}, "lowest_mixture_of_other_formulas": [{"formula": "LaCu2Zn9", "space_group": "I4_1/amd", "share_of_atoms": 0.667, "formation_energy_eV_per_atom": -0.292, "structure_is_from": "Alexandria"}, {"formula": "Cu3Zn", "space_group": "I4/mmm", "share_of_atoms": 0.205, "formation_energy_eV_per_atom": -0.076, "structure_is_by_analogy": true}, {"formula": "LaCu2Zn3", "space_group": "P6/mmm", "share_of_atoms": 0.128, "formation_energy_eV_per_atom": -0.313, "structure_is_by_analogy": true}], "energy_above_that_mixture_meV_per_atom": 47}, "structure": {"cell": {"a": 8.899, "c": 4.86}, "sites": [["La", "2a", 0, 0, 0], ["Cu", "8f", 0.25, 0.25, 0.25], ["Zn", "8i", 0.353, 0, 0], ["Zn", "8j", 0.2711, 0.5, 0]], "relaxed_in": "r²SCAN", "before_relaxation": {"source": "a calculated one from the Alexandria database", "space_group": "I4/mmm", "cell": {"a": 8.989, "c": 4.962}, "sites": [["La", "2a", 0, 0, 0], ["Cu", "8f", 0.25, 0.25, 0.25], ["Zn", "8i", 0.351, 0, 0], ["Zn", "8j", 0.2734, 0.5, 0]]}}, "notes_on_the_results": {"notes": ["The relaxed crystal is itself among the listed phases, one from Alexandria.", "No lower state came from starting with parallel spins."]}, "run_times": {"relaxation_and_ground_state": ["The learned potential PET-MAD, first guess at the structure, which DFT may not use (13 atoms): 12 s on 4 vCPUs (AMD EPYC).", "r²SCAN single point, 5 runs (13 atoms): from 10 s (160 k-points, light settings) to 20 s (500 k-points) on 4 vCPUs (AMD EPYC), summing to 76 s.", "r²SCAN relaxation, 2 runs (13 atoms): 12 s (180 k-points, 5 steps) and 13 s (500 k-points, 4 steps) on 16 vCPUs (AMD EPYC).", "r²SCAN single point with band energies (13 atoms, 256 k-points, bands at 140 k-points): 17 s on 16 vCPUs (AMD EPYC).", "Together these used 17 vCPU-minutes."]}}